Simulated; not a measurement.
{"formula": "MgZrCo", "space_group": "Cmcm", "property": "relaxed structure and formation energy", "method": {"name": "r²SCAN", "program": "dft", "known_error": "On magnetic metals in our tests, it missed measured formation enthalpies by 0.08 eV per atom and volumes by 2% on average. Its competing phases and elements may have used any of our builds. Put on one zero, their energies agreed within 0.13 meV per atom in nine of ten, but about one magnetic run in fifty ended in another state."}, "notes": ["A learned potential took the relaxation's first steps, and DFT finished it. No distortion of lower symmetry was looked for, except any that an order of spins or orbitals brings, so the crystal may be unstable against one.", "The hull is built from a list of measured and predicted phases of these elements, in the same method. Most of those were relaxed by a learned potential and then loosely by DFT, which in a few left the potential's cell as it was.", "In our tests the cohesive energies of 22 transition metals missed by 0.4 eV per atom on average, and a compound carries its elements' errors in proportion.", "The states at the Fermi level are averaged over about 0.1 eV.", "The formation energy is relative to hcp Mg, ω-Zr (lower in r²SCAN than its usual form) and ferromagnetic fcc Co (lower in r²SCAN than its usual form).", "Our list of phases has no other structure of this formula, so none was compared.", "r²SCAN puts the magnetic metals Cr, Fe and Co too low in energy beside many of their compounds, so one that has been made can seem unstable, most of all where that element is among its competing phases. In our tests, the formation energies of CoSb, Co₂P, Zr₂Co, HfCo₂, FeGe, FeSi and Cr₃Si lay about 0.1 to 0.2 eV per atom above measured ones, but those of Pt's alloys with Cr or Fe (CrPt₃, FePt, FePt₃ and Fe₃Pt) lay about as far below.", "r²SCAN can give a metal moments that are too large, or that the real one lacks, and can choose the wrong order."], "caution": "Some of these results are doubtful; see the notes after them.", "values": {"formation_energy_eV_per_atom": -0.129, "energy_above_hull_meV_per_atom": 83, "cohesive_energy_eV_per_atom": 4.17, "band_gap_eV": 0.0, "states_at_fermi_level_per_eV_per_atom": 0.62, "unenhanced_sommerfeld_coefficient_mJ_per_K2_per_mol_of_atoms": 1.46, "density_g_per_cm3": 5.2, "volume_Å3_per_atom": 18.57, "magnetic_order": "antiferromagnetic", "kind_of_order_is_decided_in_this_method": true, "net_moment_μB_per_formula_unit": 0.0, "dimensions_of_bonding": 3, "is_polar": false, "nearest_neighbours_Å": {"Mg–Co": 2.59, "Zr–Co": 2.64}, "neighbours": {"Mg": "1 Co at 2.59 Å, 6 Mg (4 at 3.11 and 2 at 3.17 Å) and 4 Zr at 3.33 Å", "Zr": "6 Co (4 at 2.64 and 2 at 2.70 Å), 4 Zr (2 at 3.17 and 2 at 3.38 Å) and 4 Mg at 3.33 Å", "Co": "1 Mg at 2.59 Å, 6 Zr (4 at 2.64 and 2 at 2.70 Å) and 2 Co at 2.65 Å"}, "lowest_mixture_of_other_formulas": [{"formula": "ZrCo", "space_group": "Pm-3m", "share_of_atoms": 0.667, "formation_energy_eV_per_atom": -0.318, "structure_is_from": "the Materials Project"}, {"formula": "Mg", "share_of_atoms": 0.333}], "energy_above_that_mixture_meV_per_atom": 83}, "structure": {"cell": {"a": 3.169, "b": 17.145, "c": 4.101}, "sites": [["Mg", "4c", 0, 0.2001, 0.25], ["Zr", "4c", 0, 0.4217, 0.25], ["Co", "4c", 0, 0.0488, 0.25]], "relaxed_in": "r²SCAN", "before_relaxation": {"source": "a calculated one from the Alexandria database", "space_group": "Cmcm", "cell": {"a": 3.274, "b": 17.412, "c": 3.937}, "sites": [["Mg", "4c", 0, 0.1998, 0.25], ["Zr", "4c", 0, 0.4214, 0.25], ["Co", "4c", 0, 0.0498, 0.25]]}}, "notes_on_the_results": {"notes": ["Against the structure on which the magnetic orders were first compared, the lowest one's relaxation strains the crystal by up to 3.4% and shifts atoms by up to 0.10 Å."]}, "run_times": {"relaxation_and_ground_state": ["The learned potential PET-OMat, first guess at the structure, which DFT may not use (6 atoms): 9 s on 4 vCPUs (AMD EPYC).", "r²SCAN single point, 7 runs (6 atoms): from 10 s (400 k-points, light settings) to 35 s (810 k-points, spin-polarised) on 4 vCPUs (AMD EPYC), summing to 2.0 min.", "r²SCAN single point, 11 runs (spin-polarised): from 9 s (12 atoms, 200 k-points, light settings) to 36 s (24 atoms, 120 k-points, light settings) on 16 vCPUs (AMD EPYC), summing to 3.4 min.", "r²SCAN relaxation, 5 runs (spin-polarised): from 16 s (6 atoms, 384 k-points, 7 steps) to 31 s (6 atoms, 1,080 k-points, 4 steps) on 16 vCPUs, summing to 2.0 min.", "r²SCAN single point with band energies (12 atoms, 540 k-points, bands at 212 k-points, spin-polarised): 33 s on 16 vCPUs (AMD EPYC).", "Together these used 1.7 vCPU-hours."]}}